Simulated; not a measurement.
{"formula": "HfNi2B4", "space_group": "Immm", "property": "magnetic moments under pressure", "method": {"name": "r²SCAN, from cells of slightly less and more volume with the shape and atoms relaxed, at 0 K", "program": "dft", "known_error": "In our tests of r²SCAN on three strongly magnetic metals, the net moment's fall with pressure was within 12% of the measured one in two of them, but three times too small in YFe₂, and in 29 crystals whose d ln m/d ln V was 1 or more, another meta-GGA found no magnetic order in half, and typically differed by a factor of two in the rest."}, "notes": ["The values leave out spin–orbit coupling."], "caution": "The crystal's structure or ground state is in some doubt; see the notes after the results.", "values": {"log_moment_slope_with_log_volume": 5.55, "hydrostatic_bulk_modulus_GPa": 248}, "structure": {"cell": {"a": 3.055, "b": 3.262, "c": 12.513}, "sites": [["Hf", "2a", 0, 0, 0], ["Ni", "4j", 0.5, 0, 0.1905], ["B", "4i", 0, 0, 0.425], ["B", "4j", 0.5, 0, 0.3528]], "relaxed_in": "r²SCAN", "starting_structure": "a calculated one from the Alexandria database"}, "ground_state": {"method": "r²SCAN", "program": "dft", "energy_above_hull_meV_per_atom": 106, "magnetic_order": "ferromagnetic", "kind_of_order_is_decided_in_this_method": false}, "notes_on_the_results": {"notes": ["With 2% less and more volume (steps of 0.02 in ln V), and the shape and atoms relaxed, in the same magnetic order, the pressure changes by +5.16 and −4.75 GPa, which is a bulk modulus of 248 GPa. Each 1% of volume changes a by 0.30%, b by 0.41% and c by 0.29%.", "The integral of the spin density's size, which is 0.06 μB per atom, changes by −11.48% when squeezed and by +10.74% when stretched, so d ln m/d ln V is 5.55. The net moment changes by −0.041 and +0.038 μB per formula unit.", "The remaining notes are on the crystal's structure and ground state.", "The magnetic order is undecided, since the lowest states are too close to rank with confidence. DFT often gives a metal weak moments that the real one lacks, so this one's may not be real."]}, "run_times": {"this_property": ["r²SCAN relaxation in a fixed cell, 6 runs (7 atoms, 1,600 k-points, spin-polarised): from 17 s (2 steps) to 34 s (4 steps) on 16 vCPUs, summing to 2.3 min."]}}